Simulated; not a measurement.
{"formula": "Sr3Cu2Sc2O5S2", "space_group": "I4/mmm", "property": "relaxed structure and ground state", "method": {"name": "MS2", "program": "VASP 6.6.1", "in_general": "The crystal is relaxed with density functional theory in VASP, a plane-wave PAW code, using MS2, a meta-GGA functional, with spin. DFT starts from a learned potential's guess (PET-MAD or PET-OMat) where that lies near the starting structure, and from the starting structure too where the guess goes far. A few collinear magnetic orders are tried wherever a moment survives, and the relaxation keeps the starting symmetry unless such an order lowers it. All this is at 0 K, for perfectly ordered crystals, without zero-point energy, spin–orbit coupling, a Hubbard U or long-range dispersion forces. VASP gives the energies, forces and stresses, and our own optimiser moves the atoms and the cell, with the stress corrected for the finite cutoff. In our tests, runs on one structure settled in states up to 0.17 eV per atom apart, and volumes were up to 8% too small."}, "structure": {"cell": {"a": 4.06, "c": 25.884}, "sites": [["Sr", "2a", 0, 0, 0], ["Sr", "4e", 0, 0, 0.1453], ["Cu", "4d", 0, 0.5, 0.25], ["Sc", "4e", 0, 0, 0.4235], ["O", "2b", 0, 0, 0.5], ["O", "8g", 0, 0.5, 0.0869], ["S", "4e", 0, 0, 0.3012]], "relaxed_in": "MS2", "starting_structure": "a measured one from the Crystallography Open Database", "before_relaxation": {"space_group": "I4/mmm", "cell": {"a": 4.076, "c": 25.985}, "sites": [["Sr", "2a", 0, 0, 0], ["Sr", "4e", 0, 0, 0.1431], ["Cu", "4d", 0, 0.5, 0.25], ["Sc", "4e", 0, 0, 0.427], ["O", "2b", 0, 0, 0.5], ["O", "8g", 0, 0.5, 0.087], ["S", "4e", 0, 0, 0.305]]}}, "values": {"volume_Å3_per_atom": 15.24, "density_g_per_cm3": 4.86, "formation_energy_eV_per_atom": -2.471, "band_gap_eV": 1.99, "least_direct_gap_eV": 1.99, "magnetic_order": "none"}, "measured": ["Measured at an unlisted temperature: a = 4.076 Å and c = 25.985 Å (Otzschi et al., Journal of Low Temperature Physics 117, 729, 1999; COD 1521707). The relaxed volume is 1.2% smaller. In the measured cell, the relaxed fractional coordinates put every atom within 0.10 Å of its measured place."], "notes_on_the_results": {"notes": ["Relaxed Sr₃Cu₂Sc₂O₅S₂: space group I4/mmm, 14 atoms in the primitive cell, 15.24 Å³ per atom, 4.86 g/cm³", "Neighbours: Sr1 has 12 O (4 at 2.87 and 8 at 3.03 Å) [SrO₁₂ cuboctahedron]. Sr2 has 4 O at 2.53 Å and 4 S at 3.19 Å. Cu has 4 S at 2.42 Å and 4 Cu at 2.87 Å [CuS₄ tetrahedron, angles 107 to 114°]. Sc has 5 O (1 at 1.98 and 4 at 2.05 Å) and 1 S at 3.17 Å. O1 has 2 Sc at 1.98 Å (180° apart) and 4 Sr at 2.87 Å. O2 has 2 Sc at 2.05 Å (165° apart) and 4 Sr (2 at 2.53 and 2 at 3.03 Å). S has 4 Cu at 2.42 Å, 1 Sc at 3.17 Å and 4 Sr at 3.19 Å. The shortest Sr–Sc distance is 3.38 Å, Sr–Cu 3.39 Å, Sr–Sr 3.76 Å and Sc–Sc 3.96 Å.", "Formation energy: −2.471 eV per atom, from fcc Sr (space group Fm-3m), fcc Cu (space group Fm-3m), hcp Sc (space group P6_3/mmc, ferromagnetic in MS2, unlike the real metal), O₂ molecules and orthorhombic S₈ (space group Fddd).", "Magnetism: no moments survive from a start with parallel spins.", "Band gap (MS2): 1.99 eV, direct, at Γ."]}, "run_times": {"this_calculation": ["VASP, MS2 single point, 2 runs (14 atoms): 6.1 min (128 k-points) and 7.0 min (25 k-points, spin-polarised, light settings) on 4 vCPUs (AMD EPYC).", "The learned potential PET-OMat, finite-difference Hessian to precondition DFT's relaxation (14 atoms): 8 s on 4 vCPUs (Intel Xeon).", "VASP, MS2 relaxation (14 atoms, 25 k-points, 3 steps): 4.8 min on 16 vCPUs (AMD EPYC).", "VASP, MS2 single point with band energies (14 atoms, 49 k-points, bands at 47 k-points): 3.4 min on 16 vCPUs (Intel Xeon).", "Together these used 3.1 vCPU-hours."]}}